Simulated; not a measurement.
{"formula": "NaCaIrH6", "space_group": "F-43m", "property": "surface energy and band edges", "of": {"face": "(1 1 0)", "termination": "2 H, with NaCaIrH2 at 1.18 Å beneath it as cut"}, "method": {"name": "r²SCAN on a slab, with HSE06 for the band edges that are marked so", "program": "dft", "known_error": "In our tests on ten faces, ionisation energies were on average 0.4 eV off in HSE06 and 0.8 in r²SCAN, and up to 1.1 and 1.7 too low (MgO), and seven faces' affinities 0.3 and 0.4 eV off on average, and up to 0.9 and 1.2; the surface energy is untested."}, "notes": ["The band edges are the crystal's own, and leave out the face's states in the gap.", "The cut parts a slightly buckled plane of atoms, and a face that ends in the whole plane can have very different values.", "The cut breaks 16.5 Ca–H (2.54 Å) and 16.5 Na–H (2.54 Å) bonds per nm², for the two new faces together.", "The slab is bare and stoichiometric. A learned potential (PET-OMat) chose its cut and starting positions, from which r²SCAN relaxed it, with its middle held. A reconstruction may have been missed.", "The remaining notes are on the crystal's structure and ground state.", "The gap in r²SCAN is typically 20 to 30% too narrow, by our tests.", "With spin–orbit coupling a gap in r²SCAN is usually too narrow, so it needn't be nearer the real one than the gap without."], "caution": "Some of these results are doubtful; see the notes after them.", "values": {"surface_energy_J_per_m2": 0.6, "ionisation_energy_eV": 6.34, "electron_affinity_eV": 2.51, "ionisation_energy_hse06_eV": 7.05, "electron_affinity_hse06_eV": 2.23, "gap_at_face_eV": 3.31, "filled_surface_states_above_valence_top_eV": 0.52, "tensile_surface_stress_averaged_over_directions_N_per_m": 0.0, "outer_atoms_move_out_from_slab_middle_A": {"H": -0.05}}, "structure": {"cell": {"a": 7.175}, "sites": [["Na", "4a", 0, 0, 0], ["Ca", "4b", 0.5, 0.5, 0.5], ["Ir", "4c", 0.25, 0.25, 0.25], ["H", "24g", 0.0177, 0.25, 0.25]], "relaxed_in": "r²SCAN", "starting_structure": "a calculated one from the Materials Project", "slab": {"atoms": 63, "thickness_A": 17.8, "surface_cell": {"a": 5.07, "b": 7.17, "gamma": 90.0}}}, "ground_state": {"method": "r²SCAN", "program": "dft", "energy_above_hull_meV_per_atom": 0, "magnetic_order": "none"}, "notes_on_the_results": {"notes": ["Those differ slightly, which adds to the error of any difference between the runs, and can by itself fail a check.", "The values leave out spin–orbit coupling, which takes the crystal's gap from 3.83 to 3.51 eV, and can move both band edges."]}, "run_times": {"this_property": ["The learned potential PET-OMat, first guess at the structure, which DFT may not use (9 atoms): 8 s on 4 vCPUs (AMD EPYC).", "The learned potential PET-OMat, screening and relaxations of candidate slabs, 3 runs (at most 128 atoms): from 72 s (1 face) to 3.7 min (8 faces) on 16 vCPUs, summing to 6.6 min.", "r²SCAN single point (45 atoms, 16 k-points, cell with vacuum): 63 s on 4 vCPUs (AMD EPYC).", "r²SCAN single point (45 atoms, 121 k-points, cell with vacuum): 39 s on 16 vCPUs (AMD EPYC).", "r²SCAN single point, 6 runs: from 8 s (9 atoms, 96 k-points) to 53 s (9 atoms, 1,936 k-points) on 4 vCPUs (AMD EPYC), summing to 2.4 min.", "r²SCAN single point, 2 runs (cell with vacuum): 19 s (63 atoms, 12 k-points) and 34 s (99 atoms, 8 k-points) on 16 vCPUs (AMD EPYC).", "r²SCAN relaxation in a fixed cell, 2 runs (12 k-points, cell with vacuum): 11 s (45 atoms, 5 steps) and 22 s (63 atoms, 2 steps) on 16 vCPUs (AMD EPYC).", "r²SCAN single point with band energies (63 atoms, 12 k-points, bands at 22 k-points, cell with vacuum): 48 s on 16 vCPUs (AMD EPYC).", "r²SCAN single point with band energies (9 atoms, 4×4×4 k-mesh, bands at 1 k-point): 5 s on 4 vCPUs (AMD EPYC).", "HSE06 single point with band energies (9 atoms, 4×4×4 k-mesh, bands at 1 k-point): 9 s on 16 vCPUs (AMD EPYC).", "HSE06 single point (45 atoms, 6 k-points, cell with vacuum): 37 s on 16 vCPUs (AMD EPYC).", "Together these used 3.0 vCPU-hours.", "These runs were for 3 cuts of its faces together."]}}